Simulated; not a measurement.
{"formula": "SrNiPdSn2", "space_group": "I-4m2", "property": "relaxed structure and formation energy", "method": {"name": "r²SCAN", "program": "dft", "known_error": "On alloys and other crystals with few anions or none in our tests, it missed measured formation enthalpies by 0.05 eV per atom and volumes by 1.5% on average. Its competing phases and elements may have used any of our builds. Put on one zero, their energies agreed within 0.13 meV per atom in nine of ten, but about one magnetic run in fifty ended in another state."}, "notes": ["A learned potential took the relaxation's first steps, and DFT finished it. No distortion of lower symmetry was looked for, except any that an order of spins or orbitals brings, so the crystal may be unstable against one.", "The values with spin–orbit coupling rest on a further run, with no atom moved. All the others leave it out.", "The hull is built from a list of measured and predicted phases of these elements, in the same method. Most of those were relaxed by a learned potential and then loosely by DFT, which in a few left the potential's cell as it was.", "In our tests the cohesive energies of 22 transition metals missed by 0.4 eV per atom on average, and a compound carries its elements' errors in proportion.", "The states at the Fermi level are averaged over about 0.1 eV.", "Our list of phases has no other structure of this formula, so none was compared.", "r²SCAN puts grey tin, the reference for Sn, about 0.1 eV per atom too far below white tin, the metal (against the real difference in Mehl et al., arXiv:2010.07168). So a metal's formation energy can be about 0.1 eV too high for each Sn atom, as our fit to measured intermetallics also finds, with a wide scatter. That changes its energy above the hull only where elemental Sn is a competing phase."], "values": {"formation_energy_eV_per_atom": -0.532, "energy_above_hull_meV_per_atom": 56, "cohesive_energy_eV_per_atom": 3.95, "band_gap_eV": 0.0, "states_at_fermi_level_per_eV_per_atom": 0.58, "unenhanced_sommerfeld_coefficient_mJ_per_K2_per_mol_of_atoms": 1.36, "density_g_per_cm3": 7.14, "volume_Å3_per_atom": 22.8, "magnetic_order": "none", "formation_energy_with_spin_orbit_eV_per_atom": -0.53, "band_gap_with_spin_orbit_eV": 0.0, "states_at_fermi_level_with_spin_orbit_per_eV_per_atom": 0.58, "dimensions_of_bonding": 3, "is_polar": false, "nearest_neighbours_Å": {"Ni–Sn": 2.59, "Pd–Sn": 2.59, "Sr–Ni": 3.55}, "neighbours": {"Sr": "4 Ni at 3.55 Å, 4 Pd at 3.55 Å and 8 Sn at 3.57 Å [2 more Sn at 3.92 Å]", "Ni": "4 Sn at 2.59 Å, 4 Pd at 3.24 Å and 4 Sr at 3.55 Å", "Pd": "4 Sn at 2.59 Å, 4 Ni at 3.24 Å and 4 Sr at 3.55 Å", "Sn": "2 Ni at 2.59 Å, 2 Pd at 2.59 Å, 1 Sn at 3.00 Å and 4 Sr at 3.57 Å [1 more Sr at 3.92 Å]"}, "lowest_mixture_of_other_formulas": [{"formula": "Ni3Sn2", "space_group": "Pnma", "share_of_atoms": 0.333, "formation_energy_eV_per_atom": -0.215, "structure_is_from": "the Materials Project"}, {"formula": "SrPd2Sn2", "space_group": "P2_1/m", "share_of_atoms": 0.333, "formation_energy_eV_per_atom": -0.747, "structure_is_from": "OQMD"}, {"formula": "SrPdSn", "space_group": "P2_1/c", "share_of_atoms": 0.2, "formation_energy_eV_per_atom": -0.808, "structure_is_from": "Alexandria"}, {"formula": "SrSn", "space_group": "Cmcm", "share_of_atoms": 0.133, "formation_energy_eV_per_atom": -0.795, "structure_is_from": "the Materials Project"}], "energy_above_that_mixture_meV_per_atom": 56}, "structure": {"cell": {"a": 4.588, "c": 10.832}, "sites": [["Sr", "2a", 0, 0, 0], ["Ni", "2c", 0, 0.5, 0.25], ["Pd", "2d", 0, 0.5, 0.75], ["Sn", "4e", 0, 0, 0.3617]], "relaxed_in": "r²SCAN", "before_relaxation": {"source": "a calculated one from the Alexandria database", "space_group": "I-4m2", "cell": {"a": 4.643, "c": 10.867}, "sites": [["Sr", "2a", 0, 0, 0], ["Ni", "2c", 0, 0.5, 0.25], ["Pd", "2d", 0, 0.5, 0.75], ["Sn", "4e", 0, 0, 0.3616]]}}, "notes_on_the_results": {"notes": ["The formation energy is relative to fcc Sr (ferromagnetic in r²SCAN, unlike the real metal; the moments lower that metal by about 8 meV per Sr atom), ferromagnetic fcc Ni, fcc Pd (ferromagnetic in r²SCAN, unlike the real metal; the moments lower that metal by about 10 meV per Pd atom) and grey Sn.", "No lower state came from starting with parallel or opposed spins."]}, "run_times": {"relaxation_and_ground_state": ["The learned potential PET-OMat, first guess at the structure, which DFT may not use (5 atoms): 7 s on 4 vCPUs (Intel Xeon).", "r²SCAN single point, 8 runs: from 9 s (5 atoms, 288 k-points, light settings) to 39 s (10 atoms, 144 k-points, spin-polarised, light settings) on 4 vCPUs (AMD EPYC), summing to 2.4 min.", "r²SCAN single point (10 atoms, 144 k-points, spin-polarised, light settings): 16 s on 16 vCPUs (AMD EPYC).", "r²SCAN relaxation (5 atoms, 400 k-points, 5 steps): 21 s on 4 vCPUs (AMD EPYC).", "r²SCAN single point with band energies (5 atoms, 400 k-points, bands at 184 k-points): 26 s on 4 vCPUs (AMD EPYC).", "r²SCAN single point with density of states (5 atoms, 243 k-points, 1,944-point k-mesh for the density of states): 25 s on 4 vCPUs (AMD EPYC).", "r²SCAN+SOC single point with density of states (5 atoms, 243 k-points, 1,944-point k-mesh for the density of states): 24 s on 16 vCPUs (AMD EPYC).", "Together these used 25 vCPU-minutes."]}}